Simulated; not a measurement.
{"material": "Ti(0001) on TaN-ended Ta₂N(10−11) (ε-Fe₂N structure)", "family": "metal films on ceramics with which they would react", "design": {"metal": "Ti(0001)", "substrate": "Ta2N(10-11):TaN"}, "interface": "Ti(0001) on TaN-ended Ta₂N(10−11) (ε-Fe₂N structure)", "metal_structure": "hcp", "model": "A clean film on a clean face, at 0 K. It is strained to a common cell with at least six of its atoms to a layer, and never to a smaller one or a multiple of that, even where the two lattices match, so it usually meets the face at many different sites. The work of adhesion is the work to part them, or twice the metal's surface energy if that is less. The contact angle follows from it by the Young–Dupré equation.", "method": "r²SCAN+rVV10 with PAW at 450 eV, in the DFT code. The learned potential PET-MAD searched for the face's reconstruction and the film's placing, and DFT relaxed the lowest that it found, with the ceramic's lower half held and the film's outer layers rigid. There is no dipole correction. Each material's crystal and surface energy, and an insulator's band edges, were calculated once beforehand, and aren't among this design's timed runs.", "check_against_measurements": {"summary": "This method failed its check. On 45 pairs that would react, changes in the work of adhesion were 1.3 J/m² from those of liquid drops, mostly read at second hand, where 0.45 was allowed and predicting none gives 0.94. Under half of the large changes had the right sign. The drops' works were divided by 0.78, for temperature. A real drop lies on the products of its reaction, while this film lies on the unreacted crystal. The angle was not scored, and the height and any barrier are unchecked.", "properties": {}}, "warnings": ["This face's ending names its highest atoms, or an ionic crystal's highest cation, which needn't make up its whole outer plane."], "caution": "Some of these results are doubtful; see the notes after them.", "work_of_adhesion_J_per_m2": 4.49, "work_to_part_J_per_m2": 4.49, "work_to_part_before_sides_relax_J_per_m2": 6.11, "work_to_part_by_PET_MAD_J_per_m2": 4.22, "given_back_as_sides_relax_J_per_m2": {"film": 1.22, "ceramic": 0.39}, "contact_angle_degrees": 30, "metal_surface_energy_J_per_m2": 2.4, "ceramic_surface_energy_mean_of_both_faces_J_per_m2": 3.28, "first_layer_above_highest_ceramic_atom_angstrom": 1.37, "first_layer_to_nearest_ceramic_atom": {"Ti–Ta": {"least_angstrom": 2.68, "mean_angstrom": 2.87, "film_atoms": 14, "film_atoms_near_the_least": 14, "near_means_within_angstrom": 0.35}, "Ti–N": {"least_angstrom": 2.05, "mean_angstrom": 2.58, "film_atoms": 14, "film_atoms_near_the_least": 9, "near_means_within_angstrom": 0.35}}, "in_the_top_angstrom_of_a_cell_of_the_bare_face": "2 N and 2 Ta", "area_angstrom2": 106.4, "film_principal_strains": [0.0582, -0.033], "angle_as_laid_between_film_shortest_in_plane_bond_and_face_shortest_repeat_degrees": 9.6, "k_mesh": [3, 3, 1], "crystals": ["Ta₂N is indexed in P-31m, with a = 5.279 Å, c = 4.921 Å, as DFT relaxed it. It started from the Materials Project's entry mp-1079438, which PET-MAD relaxed first."], "structure_relaxed_by_PET_MAD": {"cell_angstrom": [[3.355, -9.826, 0.0], [9.147, 4.913, 0.0], [0.0, 0.0, 28.855]], "elements": ["Ta", "Ta", "Ta", "Ta", "Ta", "Ta", "Ta", "Ta", "Ta", "N", "N", "N", "Ta", "Ta", "Ta", "N", "N", "N", "Ta", "Ta", "Ta", "N", "N", "N", "Ta", "Ta", "Ta", "Ta", "Ta", "Ta", "Ta", "Ta", "Ta", "Ta", "Ta", "Ta", "N", "N", "N", "Ta", "Ta", "Ta", "N", "N", "N", "Ta", "Ta", "Ta", "N", "N", "N", "Ta", "Ta", "Ta", "Ta", "Ta", "Ta", "Ta", "Ta", "Ta", "Ta", "Ta", "Ta", "N", "N", "N", "Ta", "Ta", "Ta", "N", "N", "N", "Ta", "Ta", "Ta", "N", "N", "N", "Ta", "Ta", "Ta", "Ti", "Ti", "Ti", "Ti", "Ti", "Ti", "Ti", "Ti", "Ti", "Ti", "Ti", "Ti", "Ti", "Ti", "Ti", "Ti", "Ti", "Ti", "Ti", "Ti", "Ti", "Ti", "Ti", "Ti", "Ti", "Ti", "Ti", "Ti", "Ti", "Ti", "Ti", "Ti", "Ti", "Ti", "Ti", "Ti", "Ti", "Ti", "Ti", "Ti", "Ti", "Ti", "Ti", "Ti", "Ti", "Ti", "Ti", "Ti", "Ti", "Ti", "Ti", "Ti", "Ti", "Ti", "Ti", "Ti"], "positions_angstrom": [[5.077, -3.283, 5.5], [7.008, 1.63, 5.5], [3.146, -8.196, 5.5], [2.456, -2.789, 5.998], [4.387, 2.124, 5.998], [9.673, -2.789, 5.998], [9.295, 3.947, 6.497], [5.434, -5.879, 6.497], [7.364, -0.966, 6.497], [2.206, -0.848, 6.634], [7.492, -5.761, 6.634], [9.423, -0.848, 6.634], [4.301, -0.786, 6.986], [9.586, -5.699, 6.986], [2.37, -5.699, 6.986], [5.797, -2.254, 7.172], [7.728, 2.659, 7.172], [3.866, -7.167, 7.172], [9.18, 1.096, 7.468], [5.318, -8.73, 7.468], [7.249, -3.817, 7.468], [2.176, -3.701, 7.834], [4.107, 1.212, 7.834], [9.393, -3.701, 7.834], [4.324, -3.59, 8.128], [6.255, 1.324, 8.128], [11.54, -3.59, 8.128], [1.983, -1.741, 8.697], [7.269, -6.654, 8.697], [9.2, -1.741, 8.697], [6.249, -1.52, 9.16], [8.18, 3.393, 9.16], [4.318, -6.433, 9.16], [1.977, -4.559, 9.782], [3.908, 0.354, 9.782], [9.194, -4.559, 9.782], [4.115, -4.453, 10.05], [6.046, 0.46, 10.05], [11.331, -4.453, 10.05], [8.186, 0.566, 10.342], [4.329, -9.274, 10.337], [6.256, -4.342, 10.326], [2.443, -0.958, 10.646], [7.73, -5.872, 10.617], [9.665, -0.949, 10.636], [3.918, -2.468, 10.914], [5.854, 2.432, 10.938], [11.136, -2.47, 10.915], [6.053, -2.364, 11.165], [7.982, 2.523, 11.184], [4.119, -7.294, 11.163], [0.965, -2.289, 11.476], [6.245, -7.202, 11.427], [8.18, -2.266, 11.445], [5.837, -0.403, 12.041], [11.169, -5.325, 11.997], [3.929, -5.308, 11.999], [2.895, -0.212, 12.61], [8.165, -5.083, 12.541], [10.113, -0.172, 12.588], [5.848, -3.217, 13.159], [7.773, 1.663, 13.239], [3.938, -8.142, 13.18], [9.932, 1.76, 13.482], [6.076, -8.078, 13.431], [8.006, -3.125, 13.418], [2.939, -3.037, 13.814], [4.847, 1.843, 13.666], [10.15, -3.051, 13.722], [4.438, -4.547, 13.949], [6.294, 0.325, 14.012], [11.634, -4.559, 13.944], [0.598, -1.163, 14.218], [5.882, -6.087, 14.16], [7.808, -1.157, 14.258], [2.72, -1.051, 14.606], [7.979, -6.0, 14.467], [9.944, -1.061, 14.516], [4.833, -0.991, 14.907], [10.096, -5.878, 14.642], [2.94, -5.849, 14.687], [12.086, -3.955, 15.965], [14.751, -6.666, 16.516], [17.502, -8.795, 15.95], [9.616, -4.624, 16.998], [11.711, -6.675, 16.652], [13.002, -8.982, 15.392], [11.9, 0.362, 17.026], [7.68, -6.78, 16.39], [9.908, -8.809, 16.031], [13.31, -11.654, 16.434], [13.919, -1.814, 16.688], [5.934, -8.942, 15.393], [10.49, -11.579, 16.795], [7.743, -4.078, 15.255], [11.889, -2.211, 18.54], [13.833, -4.654, 18.325], [15.317, -7.22, 18.973], [8.966, -2.421, 18.925], [10.985, -4.728, 18.895], [12.442, -7.191, 18.901], [13.42, -9.724, 18.526], [7.251, -4.698, 18.364], [9.284, -7.13, 18.61], [10.652, -9.63, 18.734], [13.721, -0.028, 18.868], [15.47, -2.321, 18.876], [16.914, -4.704, 17.884], [8.858, -12.166, 18.535], [13.661, -2.916, 21.042], [15.273, -5.373, 21.042], [16.885, -7.829, 21.042], [10.568, -2.916, 21.042], [12.18, -5.373, 21.042], [13.792, -7.829, 21.042], [12.049, -0.46, 21.042], [9.088, -5.373, 21.042], [10.7, -7.829, 21.042], [12.312, -10.286, 21.042], [15.142, -0.46, 21.042], [7.607, -7.829, 21.042], [9.219, -10.286, 21.042], [7.476, -2.916, 21.042], [12.093, -2.097, 23.355], [13.705, -4.554, 23.355], [15.317, -7.01, 23.355], [9.0, -2.097, 23.355], [10.612, -4.554, 23.355], [12.224, -7.01, 23.355], [13.836, -9.467, 23.355], [7.519, -4.554, 23.355], [9.131, -7.01, 23.355], [10.743, -9.467, 23.355], [13.574, 0.359, 23.355], [15.186, -2.097, 23.355], [16.798, -4.554, 23.355], [9.262, -11.924, 23.355]]}, "structure_relaxed_by_DFT": {"cell_angstrom": [[3.355, -9.826, 0.0], [9.147, 4.913, 0.0], [0.0, 0.0, 28.855]], "elements": ["Ta", "Ta", "Ta", "Ta", "Ta", "Ta", "Ta", "Ta", "Ta", "N", "N", "N", "Ta", "Ta", "Ta", "N", "N", "N", "Ta", "Ta", "Ta", "N", "N", "N", "Ta", "Ta", "Ta", "Ta", "Ta", "Ta", "Ta", "Ta", "Ta", "Ta", "Ta", "Ta", "N", "N", "N", "Ta", "Ta", "Ta", "N", "N", "N", "Ta", "Ta", "Ta", "N", "N", "N", "Ta", "Ta", "Ta", "Ta", "Ta", "Ta", "Ta", "Ta", "Ta", "Ta", "Ta", "Ta", "N", "N", "N", "Ta", "Ta", "Ta", "N", "N", "N", "Ta", "Ta", "Ta", "N", "N", "N", "Ta", "Ta", "Ta", "Ti", "Ti", "Ti", "Ti", "Ti", "Ti", "Ti", "Ti", "Ti", "Ti", "Ti", "Ti", "Ti", "Ti", "Ti", "Ti", "Ti", "Ti", "Ti", "Ti", "Ti", "Ti", "Ti", "Ti", "Ti", "Ti", "Ti", "Ti", "Ti", "Ti", "Ti", "Ti", "Ti", "Ti", "Ti", "Ti", "Ti", "Ti", "Ti", "Ti", "Ti", "Ti", "Ti", "Ti", "Ti", "Ti", "Ti", "Ti", "Ti", "Ti", "Ti", "Ti", "Ti", "Ti", "Ti", "Ti"], "positions_angstrom": [[5.077, -3.283, 5.5], [7.008, 1.63, 5.5], [3.146, -8.196, 5.5], [2.456, -2.789, 5.998], [4.387, 2.124, 5.998], [9.673, -2.789, 5.998], [9.295, 3.947, 6.497], [5.434, -5.879, 6.497], [7.364, -0.966, 6.497], [2.206, -0.848, 6.634], [7.492, -5.761, 6.634], [9.423, -0.848, 6.634], [4.301, -0.786, 6.986], [9.586, -5.699, 6.986], [2.37, -5.699, 6.986], [5.797, -2.254, 7.172], [7.728, 2.659, 7.172], [3.866, -7.167, 7.172], [9.18, 1.096, 7.468], [5.318, -8.73, 7.468], [7.249, -3.817, 7.468], [2.176, -3.701, 7.834], [4.107, 1.212, 7.834], [9.393, -3.701, 7.834], [4.324, -3.59, 8.128], [6.255, 1.324, 8.128], [11.54, -3.59, 8.128], [1.983, -1.741, 8.697], [7.269, -6.654, 8.697], [9.2, -1.741, 8.697], [6.249, -1.52, 9.16], [8.18, 3.393, 9.16], [4.318, -6.433, 9.16], [1.977, -4.559, 9.782], [3.908, 0.354, 9.782], [9.194, -4.559, 9.782], [4.115, -4.453, 10.05], [6.046, 0.46, 10.05], [11.331, -4.453, 10.05], [8.185, 0.569, 10.321], [4.329, -9.27, 10.322], [6.254, -4.345, 10.307], [2.439, -0.961, 10.626], [7.726, -5.876, 10.602], [9.658, -0.955, 10.614], [3.914, -2.483, 10.926], [5.851, 2.426, 10.933], [11.134, -2.478, 10.924], [6.045, -2.378, 11.154], [7.979, 2.52, 11.171], [4.114, -7.294, 11.158], [0.971, -2.28, 11.453], [6.246, -7.195, 11.414], [8.181, -2.271, 11.421], [5.828, -0.414, 12.024], [11.146, -5.328, 11.985], [3.909, -5.313, 11.99], [2.883, -0.207, 12.587], [8.149, -5.091, 12.525], [10.09, -0.177, 12.557], [5.846, -3.219, 13.137], [7.776, 1.657, 13.182], [3.931, -8.15, 13.152], [9.922, 1.768, 13.442], [6.059, -8.066, 13.407], [7.991, -3.131, 13.387], [2.924, -3.041, 13.746], [4.835, 1.85, 13.627], [10.128, -3.055, 13.669], [4.415, -4.552, 13.946], [6.292, 0.335, 13.981], [11.61, -4.563, 13.93], [0.58, -1.164, 14.196], [5.874, -6.079, 14.128], [7.792, -1.167, 14.204], [2.685, -1.057, 14.559], [7.964, -6.001, 14.459], [9.908, -1.067, 14.488], [4.804, -0.977, 14.835], [10.075, -5.903, 14.608], [2.896, -5.881, 14.634], [12.063, -3.908, 15.883], [14.82, -6.636, 16.469], [17.461, -8.774, 15.905], [9.607, -4.611, 16.954], [11.732, -6.611, 16.624], [12.981, -8.965, 15.337], [11.865, 0.324, 16.971], [7.662, -6.78, 16.366], [9.954, -8.833, 15.966], [13.168, -11.622, 16.402], [13.914, -1.758, 16.644], [5.88, -8.922, 15.366], [10.376, -11.652, 16.763], [7.724, -4.058, 15.253], [11.841, -2.245, 18.476], [13.703, -4.703, 18.315], [15.245, -7.321, 18.889], [8.873, -2.42, 18.874], [10.863, -4.693, 18.856], [12.349, -7.237, 18.829], [13.413, -9.795, 18.548], [7.225, -4.762, 18.361], [9.246, -7.176, 18.581], [10.65, -9.681, 18.667], [13.641, -0.15, 18.821], [15.447, -2.384, 18.784], [16.911, -4.733, 17.808], [8.736, -12.259, 18.49], [13.569, -2.854, 20.974], [15.181, -5.311, 20.974], [16.793, -7.768, 20.974], [10.476, -2.854, 20.974], [12.088, -5.311, 20.974], [13.7, -7.768, 20.974], [11.957, -0.398, 20.974], [8.995, -5.311, 20.974], [10.607, -7.768, 20.974], [12.219, -10.224, 20.974], [15.05, -0.398, 20.974], [7.514, -7.768, 20.974], [9.126, -10.224, 20.974], [7.383, -2.854, 20.974], [12.001, -2.036, 23.288], [13.613, -4.492, 23.288], [15.225, -6.949, 23.288], [8.908, -2.036, 23.288], [10.52, -4.492, 23.288], [12.132, -6.949, 23.288], [13.744, -9.405, 23.288], [7.427, -4.492, 23.288], [9.039, -6.949, 23.288], [10.651, -9.405, 23.288], [13.482, 0.421, 23.288], [15.094, -2.036, 23.288], [16.706, -4.492, 23.288], [9.17, -11.862, 23.288]]}, "notes_on_the_results": {"warnings": ["The first layer's atoms have moved sideways against one another by 1.0 Å in rms, so that layer has turned or rearranged under the rest of the film, and the results are for that structure. In PET-MAD this placing takes 4.22 J/m² to part, against a median of 4.13 for all 16.", "The ceramic's top, from which the height is taken, is at its highest Ta, and 0.29 Å above the bare face's. Of the atoms in its outer 1 Å, 7 of 9 Ta have risen by 0.11 to 0.43 Å. The rest have kept their heights within 0.1 Å.", "Relaxed from where they part, the two sides would give 4.67 J/m². The work to part is less, since a side lies lower when it's relaxed as it was first made.", "By PET-MAD's energies of known phases, these two would react, by 0.26 eV an atom. This is their contact before any new phase has grown."]}, "run_times": ["search of a film's placings with PET-MAD (137 atoms): 227 s on 16 vCPUs (AMD EPYC).", "r²SCAN+rVV10 relaxation of a slab, 6 runs (56 to 137 atoms): 42 to 1,570 s each on 16 vCPUs (AMD EPYC, Intel Xeon)."]}